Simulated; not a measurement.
{"material": "amorphous SiO₂/largely crystalline HfO₂ with an oxide layer of 75% Mg and 25% B", "family": "dipole layers between amorphous silica and largely crystalline hafnia", "design": {"dopant": "Mg", "codopant": "B", "share": 25}, "added_cations_1e14_per_cm2": {"B": 1.81, "Mg": 5.44}, "method": "Learned potentials made this structure. NEP89 quenched the two films, and PET-MAD relaxed them, and then, with every mass set to 25 u, melted the middle of the stack at 5000 K, held it at 3200 K for 4.5 ps, cooled it to 1400 K in 9 ps and then to 100 K, and relaxed it. r²SCAN at 500 eV (PAW, Γ point, dipole correction) then relaxed it for up to 12 steps, towards 0.12 eV/Å. Atoms tagged 0 stayed where the potentials put them, and those tagged 2 moved as one body. The undoped stacks' and crystalline oxides' values were calculated beforehand in the DFT code, with the same PAW files. A threshold shift is the vacuum step of a blank, which is the same stack with a layer of HfO₂, less this stack's.", "check_against_measurements": "This method missed its check: for six elements, differences between mean shifts were 0.32 V off, where 0.25 was allowed and predicting no change gives 0.44. That supports a large change's direction, and not its size. The other quantities are unchecked.", "limits": "There is no silicon channel, gate metal or fixed charge, and the layer was put at the interface by hand. The potentials have no explicit long-range electrostatics. PET-MAD's energies favour large dipoles more than r²SCAN's do, so it probably exaggerates differences between layers. The slab's free faces can set its gap. The melt's height is fixed by an assumed volume for each oxide, which the added thickness mostly repeats.", "note": "This is one small glass. Its step scatters from glass to glass by 0.6 to 1.2 V, depending on the layer, so only the mean of many is a prediction. A state's shares are as the DFT code divides it among the atoms, and another division would give other shares.", "zero_of_the_shifts": "The blank only adds HfO₂ to HfO₂, which should shift nothing, yet its vacuum step lies 0.26 ± 0.05 V from that of the stack with no layer, for an unknown cause. So the zero of these shifts is unsure by about that much, and those from the blank were mostly more negative than the measured ones. This layer's mean shift is negative from the blank and positive from the stack with no layer, so the calculation doesn't show which way it moves a threshold.", "threshold_shift_of_all_cells_V": {"mean": -0.248, "standard_error": 0.075, "cells": 127, "mean_from_the_stack_with_no_layer": 0.017}, "r2SCAN": {"vacuum_step_hafnia_less_silica_eV": -1.261, "slab_gap_eV": 4.043, "highest_filled_state_shares": {"O": 0.95, "Si": 0.0, "Hf": 0.05, "Mg": 0.0, "B": 0.0}, "lowest_empty_state_shares": {"O": 0.4, "Si": 0.0, "Hf": 0.6, "Mg": 0.0, "B": 0.0}, "threshold_shift_V": 0.206, "largest_force_left_eV_per_angstrom": 0.103, "dopants": {"B": {"effective_coordination_number": 2.99, "oxygen_bond_angstrom": 1.374, "share_of_its_oxygens_on_Si": 0.17, "share_of_its_oxygens_on_Hf": 0.83}, "Mg": {"effective_coordination_number": 4.06, "oxygen_bond_angstrom": 2.031, "share_of_its_oxygens_on_Si": 0.75, "share_of_its_oxygens_on_Hf": 0.4}}, "Si_O_Si_bridges": 40, "oxygens_on_one_Si": 16, "O_O_bonds": 0}, "structure_from_the_learned_potentials": {"cell_angstrom": [10.5, 10.5, 28.0], "elements": "O Si O O O Si Si Si Si O O Si O O Si O O Si O O O Si O O O O O Si Si Si O O O O O Si O Si O Si O O O Si Si O O O Si Si O O Si O Si O O O O O O Si O O Si O O O O O O Si Hf O O Hf O Hf O Hf O O Hf O Hf O O O O O Hf Hf Hf O O Hf O O O Hf O Hf O Hf O O O O Hf Hf Hf Hf O Hf O O O Hf O O O O O Hf O Hf O O O O Hf O O O O Hf O O O O O Hf O O Mg O B Mg O O Mg Mg O O Mg O O Mg O O B", "tags": "00010110100001111010110111100011010001011100000110011110100001100101011122221121112222111111222122112222111122111222211221212211111221112122221111111111111111111", "positions_angstrom": [[9.705, 2.914, 5.163], [5.353, 4.503, 6.574], [2.316, 9.972, 5.688], [6.406, 3.417, 10.26], [0.91, 6.389, 7.504], [8.627, 9.956, 10.742], [5.97, 10.484, 11.348], [0.956, 6.766, 5.904], [1.803, 8.498, 11.015], [6.154, 0.969, 7.77], [7.594, 1.298, 5.601], [10.492, 2.656, 8.314], [0.578, 3.699, 7.218], [6.183, 9.306, 12.4], [2.181, 2.916, 13.441], [1.904, 7.402, 9.85], [1.629, 10.027, 10.274], [9.18, 1.547, 5.94], [5.321, 9.957, 9.914], [6.654, 5.392, 6.195], [0.786, 5.395, 11.63], [1.497, 0.123, 14.989], [1.204, 1.643, 8.691], [4.073, 6.306, 13.051], [2.948, 9.914, 14.811], [3.764, 3.136, 13.579], [9.12, 6.41, 12.88], [7.882, 5.614, 7.2], [3.874, 9.891, 6.224], [2.011, 6.292, 8.689], [9.175, 9.833, 12.221], [6.578, 6.224, 9.936], [5.508, 2.968, 6.057], [3.566, 4.851, 11.168], [10.183, 0.298, 5.59], [0.75, 9.684, 6.153], [4.953, 0.424, 5.522], [7.932, 7.123, 9.541], [9.308, 1.839, 7.538], [1.944, 4.486, 10.986], [10.002, 1.318, 18.754], [1.925, 2.993, 11.738], [0.666, 5.363, 5.081], [6.073, 1.426, 6.204], [3.725, 6.947, 6.387], [9.153, 5.271, 6.356], [5.13, 4.514, 8.195], [1.89, 4.808, 9.373], [10.136, 6.553, 11.661], [10.303, 4.247, 5.897], [4.221, 5.457, 5.929], [9.79, 3.127, 9.652], [0.7, 0.14, 9.079], [0.037, 2.878, 16.498], [6.326, 4.702, 9.317], [3.804, 10.355, 7.789], [9.698, 0.094, 9.712], [2.442, 7.147, 5.451], [4.506, 8.368, 6.15], [0.769, 9.697, 7.787], [0.193, 8.203, 5.688], [4.331, 9.57, 15.588], [4.969, 1.061, 11.986], [7.91, 7.113, 7.851], [4.909, 0.551, 8.738], [0.489, 7.973, 11.797], [7.689, 4.542, 8.421], [4.14, 1.667, 9.608], [3.37, 6.848, 7.983], [3.117, 8.946, 11.815], [7.917, 8.666, 10.059], [9.261, 9.902, 13.87], [0.905, 6.544, 22.48], [0.896, 2.542, 20.912], [0.905, 5.067, 21.096], [4.403, 1.29, 22.492], [9.757, 9.294, 19.332], [4.27, 8.068, 18.706], [2.654, 5.393, 22.912], [0.759, 2.904, 18.374], [1.362, 4.143, 14.048], [9.747, 6.899, 18.547], [6.152, 3.953, 21.386], [6.155, 0.142, 22.919], [0.901, 1.287, 22.492], [7.901, 10.32, 21.098], [7.75, 2.132, 17.101], [2.608, 3.784, 19.274], [2.562, 9.172, 19.281], [7.944, 9.887, 17.686], [5.014, 4.616, 14.456], [4.08, 2.1, 18.944], [7.903, 6.543, 22.483], [4.399, 7.79, 20.905], [0.903, 10.322, 21.091], [8.558, 6.531, 14.801], [2.652, 2.584, 22.867], [7.898, 2.543, 20.907], [10.308, 6.63, 15.581], [0.953, 10.258, 18.537], [6.155, 7.833, 22.86], [7.902, 1.291, 22.491], [4.404, 10.318, 21.104], [2.653, 3.951, 21.391], [6.375, 6.006, 15.346], [3.95, 2.608, 17.003], [6.148, 8.675, 19.293], [8.456, 0.71, 14.404], [6.152, 9.205, 21.388], [9.652, 9.208, 21.377], [5.789, 1.974, 16.502], [0.384, 4.715, 15.622], [10.073, 4.228, 19.291], [4.403, 6.538, 22.487], [2.646, 7.836, 22.858], [9.645, 2.587, 22.868], [7.898, 7.793, 20.898], [0.789, 5.974, 19.081], [6.258, 3.218, 15.092], [9.654, 5.398, 22.91], [4.402, 5.067, 21.097], [5.53, 4.638, 12.405], [9.653, 7.838, 22.848], [3.769, 4.912, 17.784], [4.399, 2.539, 20.907], [2.651, 9.204, 21.383], [4.078, 9.203, 17.115], [3.712, 5.054, 15.841], [1.369, 4.888, 17.449], [5.256, 6.534, 17.517], [8.12, 8.155, 18.642], [9.654, 0.143, 22.908], [6.153, 5.391, 22.911], [2.888, 6.52, 18.762], [1.115, 0.027, 16.574], [7.965, 1.017, 18.675], [2.648, 0.141, 22.911], [5.42, 0.328, 15.477], [7.902, 5.07, 21.095], [0.905, 7.792, 20.894], [6.15, 2.584, 22.862], [9.651, 3.955, 21.391], [5.819, 1.162, 18.566], [7.527, 7.135, 16.95], [4.531, 8.174, 12.933], [0.331, 9.812, 14.217], [6.325, 6.566, 16.609], [4.842, 2.948, 11.418], [5.228, 3.884, 18.795], [9.283, 6.522, 10.236], [8.035, 2.43, 9.818], [3.329, 0.4, 10.994], [7.442, 0.641, 10.804], [2.166, 1.332, 18.782], [6.705, 9.729, 14.332], [1.64, 1.521, 14.111], [8.956, 4.49, 15.054], [8.741, 2.519, 15.438], [8.374, 8.64, 14.441], [5.142, 8.494, 14.734], [4.397, 5.362, 12.16]]}, "structure_after_r2SCAN": {"cell_angstrom": [10.5, 10.5, 28.0], "elements": "O Si O O O Si Si Si Si O O Si O O Si O O Si O O O Si O O O O O Si Si Si O O O O O Si O Si O Si O O O Si Si O O O Si Si O O Si O Si O O O O O O Si O O Si O O O O O O Si Hf O O Hf O Hf O Hf O O Hf O Hf O O O O O Hf Hf Hf O O Hf O O O Hf O Hf O Hf O O O O Hf Hf Hf Hf O Hf O O O Hf O O O O O Hf O Hf O O O O Hf O O O O Hf O O O O O Hf O O Mg O B Mg O O Mg Mg O O Mg O O Mg O O B", "tags": "00010110100001111010110111100011010001011100000110011110100001100101011122221121112222111111222122112222111122111222211221212211111221112122221111111111111111111", "positions_angstrom": [[9.705, 2.914, 5.163], [5.353, 4.503, 6.574], [2.316, 9.972, 5.688], [6.406, 3.424, 10.253], [0.91, 6.389, 7.504], [8.627, 9.987, 10.702], [5.987, 10.514, 11.325], [0.956, 6.766, 5.904], [1.813, 8.517, 11.0], [6.154, 0.969, 7.77], [7.594, 1.298, 5.601], [10.492, 2.656, 8.314], [0.578, 3.699, 7.218], [6.232, 9.346, 12.377], [2.269, 3.014, 13.396], [1.91, 7.408, 9.845], [1.63, 10.036, 10.261], [9.18, 1.547, 5.94], [5.336, 9.962, 9.906], [6.654, 5.392, 6.195], [0.756, 5.418, 11.597], [1.568, 0.232, 14.92], [1.204, 1.643, 8.691], [4.147, 6.398, 13.03], [3.026, 10.033, 14.741], [3.858, 3.214, 13.477], [9.086, 6.477, 12.812], [7.882, 5.614, 7.2], [3.874, 9.891, 6.224], [2.011, 6.292, 8.689], [9.217, 9.916, 12.165], [6.584, 6.236, 9.92], [5.508, 2.968, 6.057], [3.539, 4.98, 11.156], [10.183, 0.298, 5.59], [0.75, 9.684, 6.153], [4.953, 0.424, 5.522], [7.93, 7.144, 9.527], [9.308, 1.839, 7.538], [1.946, 4.541, 10.968], [10.079, 1.466, 18.681], [1.966, 3.05, 11.709], [0.666, 5.363, 5.081], [6.073, 1.426, 6.204], [3.725, 6.947, 6.387], [9.153, 5.271, 6.356], [5.13, 4.514, 8.195], [1.891, 4.81, 9.354], [10.128, 6.593, 11.614], [10.303, 4.247, 5.897], [4.221, 5.457, 5.929], [9.802, 3.139, 9.654], [0.702, 0.145, 9.068], [0.132, 2.999, 16.402], [6.325, 4.711, 9.313], [3.804, 10.355, 7.789], [9.691, 0.104, 9.663], [2.442, 7.147, 5.451], [4.506, 8.368, 6.15], [0.769, 9.697, 7.787], [0.193, 8.203, 5.688], [4.407, 9.724, 15.536], [4.984, 1.08, 11.976], [7.91, 7.113, 7.851], [4.909, 0.551, 8.738], [0.49, 8.0, 11.77], [7.689, 4.542, 8.421], [4.148, 1.67, 9.608], [3.37, 6.848, 7.983], [3.124, 8.973, 11.802], [7.915, 8.683, 10.053], [9.337, 10.015, 13.803], [0.965, 6.683, 22.363], [0.956, 2.681, 20.795], [0.964, 5.206, 20.979], [4.462, 1.429, 22.375], [9.82, 9.429, 19.217], [4.325, 8.205, 18.603], [2.714, 5.532, 22.795], [0.836, 3.04, 18.281], [1.485, 4.268, 13.988], [9.789, 7.027, 18.452], [6.212, 4.092, 21.269], [6.214, 0.28, 22.801], [0.961, 1.426, 22.375], [7.96, 10.459, 20.981], [7.844, 2.294, 17.023], [2.687, 3.91, 19.167], [2.617, 9.301, 19.178], [8.005, 10.066, 17.599], [5.093, 4.736, 14.369], [4.15, 2.227, 18.831], [7.963, 6.682, 22.366], [4.459, 7.93, 20.787], [0.962, 10.461, 20.973], [8.632, 6.645, 14.76], [2.711, 2.722, 22.749], [7.958, 2.682, 20.789], [10.404, 6.762, 15.478], [1.011, 10.392, 18.456], [6.215, 7.972, 22.743], [7.962, 1.43, 22.373], [4.464, 10.457, 20.986], [2.712, 4.09, 21.273], [6.438, 6.113, 15.254], [4.069, 2.747, 16.907], [6.21, 8.801, 19.182], [8.523, 0.821, 14.329], [6.212, 9.344, 21.271], [9.712, 9.346, 21.259], [5.902, 2.112, 16.406], [0.478, 4.848, 15.543], [10.14, 4.367, 19.184], [4.463, 6.677, 22.37], [2.706, 7.975, 22.74], [9.705, 2.726, 22.751], [7.958, 7.932, 20.78], [0.84, 6.124, 18.98], [6.348, 3.34, 14.982], [9.714, 5.537, 22.793], [4.462, 5.206, 20.98], [5.565, 4.738, 12.304], [9.713, 7.977, 22.73], [3.849, 5.049, 17.688], [4.459, 2.678, 20.79], [2.711, 9.343, 21.265], [4.145, 9.422, 17.073], [3.783, 5.152, 15.738], [1.446, 5.032, 17.359], [5.308, 6.688, 17.395], [8.168, 8.317, 18.515], [9.714, 0.282, 22.791], [6.213, 5.53, 22.794], [2.96, 6.652, 18.666], [1.16, 0.124, 16.49], [8.04, 1.19, 18.605], [2.708, 0.28, 22.794], [5.505, 0.464, 15.392], [7.962, 5.209, 20.978], [0.965, 7.931, 20.776], [6.21, 2.723, 22.744], [9.711, 4.094, 21.274], [5.903, 1.318, 18.48], [7.572, 7.313, 16.818], [4.561, 8.268, 12.935], [0.419, 9.946, 14.102], [6.375, 6.717, 16.494], [4.862, 2.98, 11.441], [5.305, 4.037, 18.708], [9.299, 6.548, 10.184], [8.042, 2.471, 9.831], [3.326, 0.424, 11.0], [7.446, 0.676, 10.768], [2.24, 1.46, 18.656], [6.791, 9.818, 14.299], [1.722, 1.647, 14.094], [9.047, 4.619, 14.996], [8.846, 2.639, 15.355], [8.476, 8.753, 14.395], [5.208, 8.6, 14.733], [4.428, 5.467, 12.103]]}, "run_times": ["melt and quench of 2 cells with the learned potential PET-MAD, 64 runs (161 atoms): 2,740 to 5,607 s each on 4 vCPUs (AMD EPYC, Intel Xeon).", "r²SCAN relaxation, 128 runs (161 atoms): 110 to 922 s each on 16 vCPUs (AMD EPYC, Intel Xeon).", "HSE06 single point, 4 runs (161 atoms): 529 to 701 s each on 16 vCPUs (AMD EPYC, Intel Xeon)."]}